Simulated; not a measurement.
{"formula": "AgCuZnSiTe4", "space_group": "I-4", "property": "point defect", "of": {"defect": "Li on Zn's site"}, "method": {"name": "HSE06 supercell at one k-point, with the atoms held where r²SCAN+rVV10 left them after a search in PBEsol, and corrected for its size", "program": "VASP 6.6.1, with our DFT code for the band gap and the permittivities, and pydefect 0.10.1 for the correction", "known_error": "Only two deep acceptors' levels were checked, which were 0.06 and 0.13 eV deeper than measured."}, "notes": ["Charges from +1 to −1 were calculated, in a supercell of 48 atoms whose images lie 11.3 Å apart. There, at one mean-value k-point, away from Γ, VASP relaxed eight defect structures with PBEsol, and then, with r²SCAN+rVV10, the best at each charge that the defect held. A relaxation stops, often at its first step in the second functional, once it is predicted to gain under 4 meV more in the first or 8 meV in the second, and that gain is counted. One that runs out of steps may have up to 50 meV left. The size correction (after Kumagai and Oba) uses a static permittivity of 11.1 to 11.9 by axis, from our DFT code's perturbation theory with r²SCAN. That functional gives this crystal a direct gap of only 0.48 eV, so the permittivity is a rough one, from a coarse k-mesh that avoids the points of high symmetry.", "Only the nearest neighbours are listed, so longer bonds may be left out.", "A shallow level's depth isn't the hybrid's own, since the model takes its mass and permittivity from the study in r²SCAN.", "The remaining notes are on the crystal's structure and ground state.", "The ground state's two gaps alone don't show whether spin–orbit coupling has inverted the bands.", "r²SCAN+rVV10 puts Cu's and Ag's filled d levels too high, so such a compound's gap is typically 0.6 to 1.1 eV too narrow, and can close.", "With spin–orbit coupling a gap in r²SCAN+rVV10 is usually too narrow, unless the bands are inverted, so it needn't be nearer the real one than the gap without."], "caution": "Some of these results are doubtful; see the notes after them.", "structure": {"cell": {"a": 6.038, "c": 12.176}, "sites": [["Ag", "2a", 0, 0, 0], ["Cu", "2b", 0, 0, 0.5], ["Zn", "2c", 0, 0.5, 0.25], ["Si", "2d", 0, 0.5, 0.75], ["Te", "8g", 0.228, 0.2461, 0.6266]], "relaxed_in": "r²SCAN+rVV10", "starting_structure": "a calculated one from the Open Quantum Materials Database"}, "values": {"host_band_gap_eV": 0.98, "stable_charges": [0, -1], "transition_levels": [{"charges": "0/-1", "above_valence_band_eV": 0.04, "below_conduction_band_eV": 0.94, "kind": "shallow acceptor"}]}, "ground_state": {"method": "r²SCAN+rVV10", "program": "our DFT code", "energy_above_hull_meV_per_atom": 28, "magnetic_order": "none"}, "notes_on_the_results": {"notes": ["VASP then ran HSE06 on two of the defect's structures and on the perfect cell, with the atoms held. Those are the states that were stable in r²SCAN or might become so, and the hybrid hasn't tested any other charge. The valence-band top is the perfect cell's highest level, moved by r²SCAN's step from its k-point to the true top, and the gap of 1.0 eV is HSE06's by our DFT code. These values leave out spin–orbit coupling, which narrows the ground state's gap by 0.17 eV.", "As the Fermi level rises through the gap, the defect's charge goes from 0 to −1. (0/−1) is shallow: no deeper state of its hole was found, and a hydrogen-like model with a calculated band mass of 0.4 free-electron masses binds it by roughly 0.04 eV. No positive state was found to be stable in the gap.", "Counting from the valence-band top, the study from r²SCAN+rVV10's energies, in the same gap, has (0/−1) shallow, about 0.04 eV from the valence-band top by a hydrogen-like model.", "At a charge of −1, it has 4 Te at 2.74 Å, where Zn had 4 Te at 2.68 Å.", "In HSE06 some of the charge is in a band at a charge of 0, so that state is left out.", "These further numbers aren't settled. A state at a charge of 0 isn't counted, since some of the charge is in a band. If it is counted, then by HSE06's own states, at 0 and −1, (0/−1) lies 0.05 eV inside the valence band. The energy of so spread a hole depends on the cell. At its one k-point, the perfect crystal's highest filled level lies 0.31 eV below the valence-band top, and the hole gains up to 0.10 eV by exchange with itself."]}, "run_times": {"this_property": ["Our DFT code, r²SCAN single point, 2 runs (8 atoms): 7 s (4×4×4 k-mesh) and 31 s (200 k-points) on 4 vCPUs (Intel Xeon).", "Our DFT code, r²SCAN single point with band energies, 3 runs (8 atoms): from 6 s (5×5×5 k-mesh, bands at 3 k-points) to 46 s (5×5×5 k-mesh, bands at 97 k-points) on 4 vCPUs, summing to 63 s.", "Our DFT code, HSE06 single point with band energies (8 atoms, 75 k-points, bands at 2 k-points): 2.1 min on 16 vCPUs (AMD EPYC).", "Our DFT code, HSE06 single point (8 atoms, 75 k-points): 58 s on 16 vCPUs (AMD EPYC).", "Our DFT code, r²SCAN DFPT permittivity and Born charges with their ground state (8 atoms, 4×4×4 k-mesh): 3.7 min on 16 vCPUs (AMD EPYC).", "Our DFT code, r²SCAN DFPT Γ-point phonons with their ground state (8 atoms, 4×4×4 k-mesh): 13 min on 16 vCPUs (AMD EPYC).", "pydefect, finite-size charge corrections, 8 runs: 2 to 3 s each on 4 vCPUs (AMD EPYC), summing to 19 s.", "Its runs, timed or not, include those on the perfect crystal, and the semilocal search for the defect's structures."]}}